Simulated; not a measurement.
{"property": "core-level binding energies and their shifts (XPS)", "molecule": "WCp2H2", "molecule_name": "bis(cyclopentadienyl)dihydridotungsten", "structure_from": "One conformer of a single free molecule, which r²SCAN+rVV10 in our DFT code relaxed from the learned potential OrbMol's. Some such vapours are largely dimers, and some of these compounds may never have been made.", "series": ["Core levels of compounds of W, as free molecules, changing the ligands"], "definition": "A binding energy is the energy that takes one electron out of that atom's core shell, with the other electrons relaxed and the nuclei held, as in the main line of an X-ray photoelectron spectrum (XPS). It counts from the vacuum level. A shift is this line less the other, so that a positive one is a higher binding energy. Its initial-state part is the change in the depth of the shell's Kohn–Sham level without a hole, and its final-state part is the rest, which is negative where the hole is better screened. Satellites, multiplets and vibrations are left out.", "method": "Plane-wave PAW DFT in VASP 6.6.1, in r²SCAN, HSE06, RPBE and PBEsol, all on that one structure, with a cutoff of 450 eV, real-space projectors, Gaussian smearing of 0.05 eV and a cube 16 Å wide, with the Coulomb kernel cut off. The PAW files are W_sv_GW, C and H. Each energy is the difference of two self-consistent total energies, with and without the hole (ΔSCF). The hole is spherical and has no spin, and the rest of the core is frozen. The runs have no spin. The electron leaves the molecule. With a hole the bands' fillings are held, with few or no empty bands, so VASP's warnings of too few bands and of their order are expected. The energy is minimised until a step gains under 3 meV, or for at most 40 steps (twice, if those still gain over 30), in PBEsol from the ground state's orbitals, and then in each other functional from the last one's. That aims at the state which grows out of the ground state, though where the hole pulls an empty level down, electrons can drift into it. Charges are Bader's, from critic2, and count the hole's own. They're only a rough guide to a shift, since a hole makes its atom's basin swell, and the border between two atoms of one element moves easily.", "scale": "The calculation gives only differences, so each functional is made to match one measured line of each element, which no shift depends on: W 4f7/2 at 31.4 eV from the Fermi level in tungsten (as given by the X-Ray Data Booklet), with HSE06 made to match r²SCAN on a smaller cell of it; C 1s at 290.84 eV in CH4 gas (as given by Wang and Chong, 2025).", "known_errors": "Our lab check was on free molecules. r²SCAN missed 90 measured shifts between two gases or two atoms of one by 0.14 eV on average, or 7% of their mean size (HSE06 by 0.16 eV, RPBE by 0.21 eV and PBEsol by 0.17 eV), and by 0.8 at most, and had the right sign in 86 of the 86 of 0.2 eV or more. That met our own marks. It didn't cover all of this molecule's elements. A transition metal's own line in a compound is less sure: r²SCAN missed 6 measured shifts of Ti, Cr, Fe and Co between gases by 0.45 eV on average, or 18% (HSE06 by 0.30 eV). The scale of W is set in a metallic crystal, and carries over to other materials less well. On such scales r²SCAN's binding energies of gases were off from measurements by -0.1 to +0.1 eV for Sn, -1.2 to -0.3 eV for Ti, -1.1 to -0.3 eV for Cr, +0.3 to +0.4 eV for Fe and +0.2 to +0.9 eV for Co (at most 0.3%), and no other element was tested. A distance between such a line and another element's has that error too, and shifts between like compounds should be surer. On the molecules by which we chose the PAW files, r²SCAN's shifts differed on average from those of all-electron PySCF, whose whole core relaxes, by 0.07 eV for W (1%; 4 molecules; 0.03 eV in the final-state part alone) and 0.05 eV for C (1%; 10 molecules; 0.03 eV in the final-state part alone). A line also depends on its structure: bonds 0.02 Å shorter moved one molecule's Hf 4f by 0.22 eV.", "lines": [{"line": "W 4f7/2", "atom": "W1", "which_is": "W bonded to 2 H and 10 C", "atoms_like_it_with_itself": 1, "bond_lengths_ang": {"H": [1.69, 1.69], "C": "2.22 to 2.34"}, "binding_energy_eV": {"r²SCAN": 37.09, "HSE06": 36.97, "RPBE": 37.01, "PBEsol": 37.06}, "shifts": [{"from": "free WF6's W bonded to 6 F", "eV": {"r²SCAN": -8.78, "HSE06": -9.48, "RPBE": -8.17, "PBEsol": -8.12}, "initial-state_part_in_r²SCAN_eV": -7.34, "final-state_part_in_r²SCAN_eV": -1.44}], "in_r²SCAN": {"bader_charge_without_and_with_the_hole_e": [1.5, 1.17]}}, {"line": "C 1s", "atom": "C2", "which_is": "C bonded to H, 2 C and W", "atoms_like_it_with_itself": 10, "bond_lengths_ang": {"H": [1.08], "C": [1.44, 1.44], "W": [2.22]}, "binding_energy_eV": {"r²SCAN": 290.18, "HSE06": 290.26, "RPBE": 290.1, "PBEsol": 290.29}, "shifts": [{"from": "free CH4's C bonded to 4 H", "eV": {"r²SCAN": -0.66, "HSE06": -0.58, "RPBE": -0.74, "PBEsol": -0.55}, "initial-state_part_in_r²SCAN_eV": 1.01, "final-state_part_in_r²SCAN_eV": -1.67}], "in_r²SCAN": {"bader_charge_without_and_with_the_hole_e": [-0.23, -1.25], "range_of_the_like_atoms'_initial-state_shifts_from_this_one_eV": [-0.08, 0.12]}}], "agreement_of_the_functionals": {"shifts_whose_sign_they_agree_on": 2, "shifts_whose_sign_they_disagree_on": 0, "their_mean_span": "0.78 eV, or 16% of the shifts' mean size"}, "structure": {"about": "In Å. The atoms with lines are numbered.", "atoms": ["W1 0.00 0.00 0.00", "C2 -1.09 -0.28 1.92", "C 1.36 -1.80 -0.19", "C -0.01 -2.22 -0.15", "C -0.67 -1.71 -1.33", "C 0.31 -1.02 -2.09", "C 1.54 -1.07 -1.40", "H 2.13 -2.05 0.52", "H -0.46 -2.84 0.60", "H -1.69 -1.89 -1.62", "H 0.14 -0.50 -3.01", "H 2.46 -0.60 -1.71", "C -1.24 1.78 0.90", "C -1.92 0.54 1.08", "C 0.11 0.45 2.22", "C -0.01 1.72 1.59", "H -1.58 2.60 0.30", "H -2.91 0.30 0.71", "H -1.34 -1.26 2.29", "H 0.92 0.13 2.86", "H 0.74 2.50 1.60", "H 1.38 0.97 -0.19", "H -0.48 1.05 -1.24"]}, "run_times": ["the ground state of a molecule in VASP, in PBEsol and then RPBE and then r²SCAN and then HSE06 (23 atoms): 223 s on 16 vCPUs (Intel Xeon).", "a core hole of a molecule in VASP, in PBEsol and then RPBE and then r²SCAN and then HSE06, 2 runs (23 atoms): 227 to 263 s each on 16 vCPUs (AMD EPYC)."]}